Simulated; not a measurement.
{"formula": "Mg3N2", "space_group": "C2/m", "property": "Bader charges", "method": {"name": "r²SCAN, with Bader's analysis of the density", "program": "our DFT code", "known_error": "In our tests on over 100 crystals, our DFT code's and VASP's mean charges of an element differed by 0.01 e in the median, and by about 0.3 e at most, in perchlorates, where our DFT code's match a calculation with all the electrons."}, "notes": ["A Bader charge is not an oxidation state: in a salt it's usually smaller, and in an alloy it also counts how the atoms share the space.", "Our own script averages the atoms' charges, and gives any maximum of the density on a bond between two like atoms of a non-metal or metalloid to those atoms.", "The remaining notes are on the crystal's structure and ground state.", "The gap in r²SCAN is typically 20 to 30% too narrow, by our tests."], "caution": "The crystal's structure or ground state is in some doubt; see the notes after the results.", "values": {"mean_charges_e": {"Mg": 1.66, "N": -2.5}, "mean_basin_volumes_Å3": {"Mg": 5.2, "N": 21.0}}, "structure": {"cell": {"a": 13.246, "b": 3.284, "c": 8.076, "beta": 100.74}, "sites": [["Mg", "2a", 0, 0, 0], ["Mg", "4i", 0.0353, 0, 0.6647], ["Mg", "4i", 0.2901, 0, 0.3782], ["Mg", "4i", 0.3277, 0, 0.0306], ["Mg", "4i", 0.3771, 0, 0.7188], ["N", "4i", 0.1358, 0, 0.4873], ["N", "4i", 0.1896, 0, 0.1371], ["N", "4i", 0.4677, 0, 0.182]], "relaxed_in": "r²SCAN", "starting_structure": "a calculated one from the Alexandria database"}, "ground_state": {"method": "r²SCAN", "program": "our DFT code", "energy_above_hull_meV_per_atom": 92, "magnetic_order": "none"}, "notes_on_the_results": {"notes": ["The remaining notes are on the crystal's structure and ground state.", "The crystal lies 92 meV per atom above another structure of this formula, one from the Materials Project in space group Ia-3."]}, "run_times": {"this_property": ["Our DFT code, r²SCAN single point with Bader charges (15 atoms, 240 k-points): 8 s on 16 vCPUs (AMD EPYC)."]}}